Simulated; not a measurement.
{"material": "NbRh₃ on Cd₂SeTe(001)", "family": "metallic compounds on III–V and II–VI semiconductors", "design": {"semiconductor": "Cd2SeTe", "face": "(001)", "contact": "NbRh3"}, "name": "NbRh₃ on Cd₂SeTe(001)", "semiconductor": "Cd2SeTe", "semiconductor_face": "(001)", "contact": "NbRh3", "contact_structure": "relaxed from COD 1539040", "contact_space_group": "Pm-3m", "spin": "none, so any magnetic order is left out", "terminating_element": null, "segregated_element": null, "method": "Periodic cells of alternating semiconductor and contact, each with two interfaces and its own orientation of the contact, which takes the strain. The learned potential PET-MAD chose each cell's endings and arrangement. Our DFT code then relaxed all but the semiconductor's middle in r²SCAN (PAW, 480 eV). A barrier joins r²SCAN's Fermi level to the bulk's HSE06 band edges through the electrostatic potential in that middle, with spin–orbit coupling in the valence edge. It and the interface energy are means of the cell's two interfaces. The interface energy is against the bulk semiconductor and the strained contact, whose strain energy is the learned potential's, at the chemical potentials given, which are in the middle of any range that is left free, and against the pure element for any added atoms. That with no reservoir has each cell at the potentials that favour it least, of those that the two crystals allow with the difference between the two mixed elements held as given. A relaxation has settled once its forces are under 0.12 eV/Å and the next step promises under 0.03 eV, or once they are under 0.35 eV/Å and two steps have gained under 0.03 eV.", "check_against_measurements": {"summary": "This method failed its comparison with measurements on such contacts. Against 47 published barriers of cleanly laid contacts on III–V crystals, nearly all pure metals and two on an antimony-covered face, it was 0.30 eV off (root mean square), and 0.19 eV too low on average. The difference between two contacts on one crystal was 0.22 eV off, which is worse than the 0.17 eV of predicting none, though the difference between two semiconductors under one metal did beat that. These compounds, the ordered alloys and interface energies are unchecked. So these values are this method's, and aren't known to be a real contact's.", "properties": {}}, "notes": ["with one cell, the barrier is that of the arrangement found, and another search could give a different one", "every interface is clean and at 0 K; the search lets the outer 3 to 4 Å of each crystal mix, which for a reactive metal can take up most or all of the contact, as that may be only 11 Å thick", "the search is short and can miss the lowest arrangement, and the barriers have no image lowering or band bending", "the k-mesh is shifted to leave out the zone's centre, so states at a band's very edge aren't sampled; a negative barrier means that the Fermi level lies in the band, and its size is rough", "VASP supplied the band edges' small steps from the k-mesh to the true extrema, and the spin–orbit shift", "the two mixed elements' chemical potentials differ as the energies of formation of CdSe and CdTe do, or as nearly as the contact allows", "Cd₂SeTe is an ordered crystal, which stands for the alloy with equal parts", "a parent compound's calculated gap is 0.2 to 0.4 eV too narrow, so this crystal's is probably narrower than the real alloy's", "the comparison with measurements above has no II–VI crystal; in a separate one, electron barriers on ZnS, ZnTe and CdTe were nearly 0.4 eV too low"], "caution": "Some of these results are doubtful; see the notes after them.", "electron_barrier_eV": 0.13, "hole_barrier_eV": 0.97, "hse06_band_gap_eV": 1.1, "interface_energy_J_per_m2": 0.56, "interface_energy_with_no_reservoir_J_per_m2": 1.27, "values_are": "means over the cells", "cells_without_a_result": 0, "barrier_standard_error_eV": 0.22, "barrier_standard_error_is": "from the difference between a cell's two interfaces", "chemical_potentials_against_the_elements_eV": {"Cd": -0.55, "Se": -0.95, "Te": -0.55, "Nb": -1.15, "Rh": -0.38}, "cells": [{"contact_face": "(100)", "contact_strains_percent": [4.1, 4.1], "area_angstrom2": 81.0, "formula": "Cd35Nb15Rh55Se21Te20", "electron_barrier_eV": 0.13, "hole_barrier_eV": 0.97, "interface_energy_J_per_m2": 0.56, "rough_electron_barriers_at_the_semiconductors_upper_and_lower_faces_from_the_field_in_its_middle_eV": [-0.09, 0.35], "k_mesh": [4, 4, 1], "largest_force_eV_per_angstrom": 0.082, "relaxation_settled": true, "thickest_mixed_layer_angstrom": 0.0, "contact_atoms": 70, "contact_atoms_over_3.6_angstrom_from_the_semiconductors": 41, "structure_from_the_learned_potential": {"lattice_angstrom": [[9.0, 0.0, 0.0], [0.0, 9.002, 0.0], [-1.974, -4.124, 42.97]], "species": ["Rh", "Rh", "Rh", "Rh", "Rh", "Nb", "Nb", "Nb", "Nb", "Nb", "Rh", "Rh", "Rh", "Rh", "Rh", "Rh", "Rh", "Rh", "Rh", "Rh", "Se", "Se", "Se", "Se", "Se", "Cd", "Cd", "Cd", "Te", "Te", "Te", "Te", "Cd", "Cd", "Cd", "Cd", "Se", "Se", "Se", "Se", "Cd", "Cd", "Cd", "Cd", "Te", "Te", "Te", "Te", "Cd", "Cd", "Cd", "Cd", "Se", "Se", "Se", "Se", "Cd", "Cd", "Cd", "Cd", "Te", "Te", "Te", "Te", "Cd", "Cd", "Cd", "Cd", "Se", "Se", "Se", "Se", "Cd", "Cd", "Cd", "Cd", "Te", "Te", "Te", "Te", "Cd", "Cd", "Cd", "Cd", "Se", "Se", "Se", "Se", "Cd", "Cd", "Cd", "Cd", "Te", "Te", "Te", "Te", "Rh", "Rh", "Rh", "Rh", "Rh", "Rh", "Rh", "Rh", "Rh", "Rh", "Nb", "Nb", "Nb", "Nb", "Nb", "Rh", "Rh", "Rh", "Rh", "Rh", "Rh", "Rh", "Rh", "Rh", "Rh", "Rh", "Rh", "Rh", "Rh", "Rh", "Nb", "Nb", "Nb", "Nb", "Nb", "Rh", "Rh", "Rh", "Rh", "Rh", "Rh", "Rh", "Rh", "Rh", "Rh", "Rh", "Rh", "Rh", "Rh", "Rh"], "cartesian_positions_angstrom": [[7.956, 6.748, -17.777], [4.34, 4.91, -17.753], [0.782, 3.112, -17.752], [6.119, 1.341, -17.749], [2.571, 8.566, -17.742], [7.043, 4.035, -17.737], [1.656, 5.843, -17.731], [8.86, 0.444, -17.728], [5.239, 7.648, -17.728], [3.448, 2.235, -17.691], [8.853, 4.951, -15.952], [6.16, 5.835, -15.95], [7.061, 8.521, -15.945], [7.962, 2.246, -15.943], [0.74, 7.63, -15.933], [3.451, 6.73, -15.929], [5.248, 3.144, -15.882], [2.554, 4.034, -15.882], [1.647, 1.346, -15.869], [4.352, 0.432, -15.871], [7.926, 6.722, -14.441], [0.66, 3.223, -14.371], [6.286, 1.302, -14.368], [4.394, 5.017, -14.371], [2.484, 8.415, -14.323], [3.416, 2.236, -13.74], [2.281, 7.021, -11.717], [6.72, 2.034, -11.651], [4.902, 6.839, -11.128], [4.095, 2.303, -11.0], [8.737, 6.71, -10.955], [0.278, 2.151, -10.914], [0.02, 4.461, -9.286], [4.492, 4.71, -9.325], [4.457, 8.903, -9.279], [8.97, 8.92, -9.221], [6.696, 9.016, -7.792], [6.728, 4.486, -7.831], [2.25, -0.012, -7.786], [2.281, 4.513, -7.814], [6.75, 6.751, -6.324], [6.75, 2.25, -6.324], [2.25, 6.751, -6.324], [2.25, 2.25, -6.324], [0.0, 6.751, -4.631], [0.0, 2.25, -4.631], [4.5, 6.751, -4.631], [4.5, 2.25, -4.631], [0.0, 0.0, -2.94], [0.0, 4.501, -2.94], [4.5, 0.0, -2.94], [4.5, 4.501, -2.94], [6.75, 9.002, -1.47], [6.75, 4.501, -1.47], [2.25, 0.0, -1.47], [2.25, 4.501, -1.47], [6.75, 6.751, 0.0], [6.75, 2.25, 0.0], [2.25, 6.751, 0.0], [2.25, 2.25, 0.0], [0.0, 6.751, 1.693], [0.0, 2.25, 1.693], [4.5, 6.751, 1.693], [4.5, 2.25, 1.693], [0.0, 0.0, 3.384], [0.0, 4.501, 3.384], [4.5, 0.0, 3.384], [4.5, 4.501, 3.384], [6.75, 9.002, 4.854], [6.75, 4.501, 4.854], [2.25, 0.0, 4.854], [2.25, 4.501, 4.854], [6.75, 6.751, 6.324], [6.75, 2.25, 6.324], [2.25, 6.751, 6.324], [2.25, 2.25, 6.324], [0.015, 6.722, 8.094], [0.007, 2.225, 8.022], [4.484, 6.747, 8.056], [4.489, 2.252, 7.967], [4.35, 0.051, 9.678], [4.746, 4.444, 9.668], [8.736, 0.008, 9.727], [9.008, 4.422, 9.755], [6.518, 0.315, 11.16], [2.487, 4.114, 11.18], [2.078, 0.03, 11.295], [6.841, 4.452, 11.299], [6.567, 6.888, 11.886], [2.394, 6.574, 11.8], [3.19, 3.386, 13.781], [2.286, 0.61, 13.984], [6.061, 2.511, 14.204], [4.217, 6.407, 14.18], [0.394, 4.456, 14.226], [7.928, 8.032, 14.298], [5.073, 4.41, 15.88], [2.362, 5.316, 15.905], [4.164, 1.705, 15.907], [1.467, 2.601, 15.926], [6.889, 0.796, 15.984], [6.014, 7.128, 15.985], [7.75, 3.506, 15.983], [8.684, 6.215, 16.022], [3.277, 8.03, 16.028], [0.615, 8.916, 16.066], [3.272, 3.502, 17.674], [5.065, 8.931, 17.73], [8.693, 1.722, 17.744], [6.846, 5.304, 17.741], [1.504, 7.107, 17.752], [5.939, 2.624, 17.778], [4.183, 6.169, 17.784], [0.613, 4.392, 17.792], [2.4, 0.843, 17.806], [7.761, 8.004, 17.838], [5.067, 4.409, 19.664], [1.484, 2.613, 19.673], [6.875, 0.826, 19.661], [3.288, 8.011, 19.657], [8.679, 6.194, 19.653], [4.182, 1.724, 19.675], [0.583, 8.912, 19.657], [5.974, 7.116, 19.659], [2.386, 5.301, 19.667], [7.772, 3.51, 19.649], [3.277, 3.517, 21.504], [8.675, 1.716, 21.493], [5.078, 8.917, 21.498], [1.477, 7.113, 21.485], [6.876, 5.314, 21.489], [5.983, 2.617, 21.508], [2.382, 0.807, 21.5], [7.78, 8.009, 21.494], [4.18, 6.214, 21.502], [0.574, 4.408, 21.499], [5.081, 4.422, 23.346], [1.478, 2.61, 23.348], [6.88, 0.801, 23.351], [3.272, 8.012, 23.337], [8.685, 6.212, 23.333], [4.176, 1.714, 23.347], [0.579, 8.909, 23.334], [5.98, 7.111, 23.348], [2.375, 5.319, 23.336], [7.791, 3.513, 23.349]]}, "structure_relaxed_in_r2scan": {"lattice_angstrom": [[9.0, 0.0, 0.0], [0.0, 9.002, 0.0], [-1.978, -4.121, 42.942]], "species": ["Rh", "Rh", "Rh", "Rh", "Rh", "Nb", "Nb", "Nb", "Nb", "Nb", "Rh", "Rh", "Rh", "Rh", "Rh", "Rh", "Rh", "Rh", "Rh", "Rh", "Se", "Se", "Se", "Se", "Se", "Cd", "Cd", "Cd", "Te", "Te", "Te", "Te", "Cd", "Cd", "Cd", "Cd", "Se", "Se", "Se", "Se", "Cd", "Cd", "Cd", "Cd", "Te", "Te", "Te", "Te", "Cd", "Cd", "Cd", "Cd", "Se", "Se", "Se", "Se", "Cd", "Cd", "Cd", "Cd", "Te", "Te", "Te", "Te", "Cd", "Cd", "Cd", "Cd", "Se", "Se", "Se", "Se", "Cd", "Cd", "Cd", "Cd", "Te", "Te", "Te", "Te", "Cd", "Cd", "Cd", "Cd", "Se", "Se", "Se", "Se", "Cd", "Cd", "Cd", "Cd", "Te", "Te", "Te", "Te", "Rh", "Rh", "Rh", "Rh", "Rh", "Rh", "Rh", "Rh", "Rh", "Rh", "Nb", "Nb", "Nb", "Nb", "Nb", "Rh", "Rh", "Rh", "Rh", "Rh", "Rh", "Rh", "Rh", "Rh", "Rh", "Rh", "Rh", "Rh", "Rh", "Rh", "Nb", "Nb", "Nb", "Nb", "Nb", "Rh", "Rh", "Rh", "Rh", "Rh", "Rh", "Rh", "Rh", "Rh", "Rh", "Rh", "Rh", "Rh", "Rh", "Rh"], "cartesian_positions_angstrom": [[7.954, 6.743, -17.77], [4.343, 4.912, -17.74], [0.778, 3.113, -17.739], [6.122, 1.334, -17.734], [2.567, 8.56, -17.726], [7.049, 4.035, -17.714], [1.651, 5.836, -17.71], [8.858, 0.431, -17.707], [5.248, 7.636, -17.701], [3.452, 2.228, -17.662], [8.843, 4.946, -15.935], [6.157, 5.84, -15.926], [7.069, 8.519, -15.924], [7.962, 2.242, -15.929], [0.738, 7.617, -15.92], [3.449, 6.724, -15.913], [5.257, 3.139, -15.856], [2.556, 4.037, -15.861], [1.646, 1.34, -15.844], [4.35, 0.429, -15.837], [7.931, 6.724, -14.458], [0.66, 3.212, -14.407], [6.283, 1.293, -14.409], [4.397, 5.02, -14.397], [2.483, 8.408, -14.367], [3.414, 2.238, -13.774], [2.289, 7.071, -11.776], [6.728, 2.006, -11.715], [4.907, 6.838, -11.1], [4.102, 2.296, -11.009], [8.747, 6.722, -10.948], [0.279, 2.161, -10.906], [0.015, 4.471, -9.278], [4.484, 4.7, -9.323], [4.455, 8.907, -9.273], [8.97, 8.928, -9.215], [6.695, 9.019, -7.776], [6.722, 4.487, -7.813], [2.254, -0.012, -7.766], [2.281, 4.512, -7.794], [6.75, 6.751, -6.324], [6.75, 2.25, -6.324], [2.25, 6.751, -6.324], [2.25, 2.25, -6.324], [0.0, 6.751, -4.631], [0.0, 2.25, -4.631], [4.5, 6.751, -4.631], [4.5, 2.25, -4.631], [0.0, 0.0, -2.94], [0.0, 4.501, -2.94], [4.5, 0.0, -2.94], [4.5, 4.501, -2.94], [6.75, 9.002, -1.47], [6.75, 4.501, -1.47], [2.25, 0.0, -1.47], [2.25, 4.501, -1.47], [6.75, 6.751, 0.0], [6.75, 2.25, 0.0], [2.25, 6.751, 0.0], [2.25, 2.25, 0.0], [0.0, 6.751, 1.693], [0.0, 2.25, 1.693], [4.5, 6.751, 1.693], [4.5, 2.25, 1.693], [0.0, 0.0, 3.384], [0.0, 4.501, 3.384], [4.5, 0.0, 3.384], [4.5, 4.501, 3.384], [6.75, 9.002, 4.854], [6.75, 4.501, 4.854], [2.25, 0.0, 4.854], [2.25, 4.501, 4.854], [6.75, 6.751, 6.324], [6.75, 2.25, 6.324], [2.25, 6.751, 6.324], [2.25, 2.25, 6.324], [0.017, 6.727, 8.072], [0.01, 2.236, 8.01], [4.487, 6.749, 8.045], [4.492, 2.258, 7.957], [4.365, 0.056, 9.678], [4.74, 4.448, 9.682], [8.767, 0.015, 9.719], [9.038, 4.435, 9.76], [6.545, 0.327, 11.125], [2.477, 4.136, 11.174], [2.1, 0.046, 11.274], [6.859, 4.443, 11.272], [6.655, 6.893, 11.812], [2.447, 6.593, 11.798], [3.179, 3.384, 13.848], [2.279, 0.601, 14.01], [6.057, 2.524, 14.244], [4.21, 6.395, 14.23], [0.394, 4.455, 14.268], [7.888, 8.012, 14.327], [5.078, 4.415, 15.906], [2.36, 5.324, 15.922], [4.17, 1.708, 15.923], [1.442, 2.607, 15.929], [6.885, 0.8, 15.997], [6.0, 7.134, 15.992], [7.75, 3.508, 16.012], [8.664, 6.213, 16.041], [3.287, 8.031, 16.018], [0.589, 8.905, 16.039], [3.264, 3.498, 17.683], [5.065, 8.923, 17.735], [8.693, 1.71, 17.747], [6.843, 5.31, 17.759], [1.495, 7.122, 17.744], [5.926, 2.619, 17.776], [4.171, 6.191, 17.783], [0.61, 4.388, 17.789], [2.382, 0.842, 17.786], [7.765, 8.018, 17.835], [5.056, 4.408, 19.652], [1.484, 2.616, 19.661], [6.867, 0.83, 19.655], [3.279, 8.014, 19.647], [8.681, 6.197, 19.644], [4.171, 1.723, 19.661], [0.58, 8.91, 19.655], [5.964, 7.118, 19.654], [2.381, 5.299, 19.648], [7.768, 3.51, 19.642], [3.27, 3.518, 21.501], [8.673, 1.712, 21.492], [5.071, 8.918, 21.497], [1.477, 7.107, 21.486], [6.876, 5.315, 21.488], [5.972, 2.62, 21.511], [2.378, 0.812, 21.499], [7.777, 8.009, 21.497], [4.17, 6.216, 21.506], [0.575, 4.409, 21.503], [5.074, 4.424, 23.353], [1.471, 2.61, 23.361], [6.875, 0.801, 23.356], [3.264, 8.01, 23.351], [8.686, 6.217, 23.35], [4.164, 1.715, 23.354], [0.578, 8.902, 23.346], [5.971, 7.111, 23.36], [2.367, 5.322, 23.355], [7.789, 3.514, 23.356]]}}], "notes_on_the_results": {"notes": ["in cell 1 the two interfaces together are rich in the semiconductor's anions, as the search could choose among a face's endings and add atoms; a real contact with fewer to draw on could have another barrier", "at electron barriers under 0.14 eV the Fermi level is inside r²SCAN's own conduction band, whose electrons may hold the barrier up", "the search could add or remove atoms at the chemical potentials given, as if from a reservoir, and the interface energy includes what that gained; had the two crystals been their only source, with pure elements left over or the alloy's proportions shifted, the same cells would give 1.27 J/m², or less if those elements reacted in turn", "along (001) this ordered alloy is a stack of pure planes, and the search tried only three of each face's four endings, so which parent compound's layer meets the contact, and a surplus of up to a plane, may come from that limit or from only a slight preference"]}, "run_times": ["structure search with the learned potential PET-MAD (146 atoms): 1,219 s on 16 vCPUs (AMD EPYC).", "r²SCAN relaxation in our DFT code (146 atoms): 261 s on 16 vCPUs (AMD EPYC).", "r²SCAN single point in our DFT code (146 atoms): 793 s on 60 vCPUs (Intel Xeon)."]}